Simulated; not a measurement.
{"formula": "CaBi2O4", "space_group": "C2/c", "property": "point defect", "of": {"defect": "N on O's site", "site": ["O", "8f", 0.2239, 0.1844, 0.1595]}, "method": {"name": "r²SCAN supercell at one k-point, searched from several starting structures in PBEsol, corrected for its size, and set against HSE06's band edges", "program": "VASP 6.6.1, with our DFT code for the band edges and the permittivity, and pydefect 0.10.1 for the correction", "known_error": "Twenty-four acceptors' levels were 0.26 eV from measured ones on average, and mostly too deep; formation energies were 0.5 eV off for Schottky and Frenkel pairs, nearly all in halides, and a like calculation of neutral oxygen vacancies was 0.8 eV off."}, "notes": ["N₂ and O₂ are taken as no richer than at 1000 K and 1 bar, and all else is at 0 K.", "Only the nearest neighbours are listed, so longer bonds may be left out. In such a compound of Bi, HSE06's gap may be too wide as well as too narrow, and the levels' depths err with it. The edges' error also passes into the formation energies of charged states, and of those with a shallow or localised carrier.", "The remaining notes are on the crystal's structure and ground state.", "With spin–orbit coupling a gap in r²SCAN is usually too narrow, so it needn't be nearer the real one than the gap without."], "caution": "The crystal's structure or ground state is in some doubt; see the notes after the results.", "structure": {"cell": {"a": 16.814, "b": 11.64, "c": 12.342, "beta": 125.02}, "sites": [["Ca", "8f", 0.0469, 0.1007, 0.4188], ["Ca", "8f", 0.2066, 0.2129, 0.3365], ["Bi", "8f", 0.0624, 0.4065, 0.4395], ["Bi", "8f", 0.0844, 0.26, 0.9888], ["Bi", "8f", 0.1472, 0.0976, 0.7683], ["Bi", "8f", 0.1911, 0.4618, 0.7844], ["O", "8f", 0.004, 0.1069, 0.9242], ["O", "8f", 0.0597, 0.3657, 0.6054], ["O", "8f", 0.0644, 0.2834, 0.1392], ["O", "8f", 0.1019, 0.062, 0.2844], ["O", "8f", 0.1452, 0.2722, 0.4532], ["O", "8f", 0.1873, 0.0826, 0.6356], ["O", "8f", 0.2002, 0.4899, 0.6216], ["O", "8f", 0.2239, 0.1844, 0.1595]], "relaxed_in": "r²SCAN", "starting_structure": "a calculated one from the Materials Project"}, "values": {"host_band_gap_eV": 3.67, "stable_charges": [1, 0, -1], "transition_levels": [{"charges": "+1/0", "above_valence_band_eV": 1.04, "below_conduction_band_eV": 2.62}, {"charges": "0/-1", "above_valence_band_eV": 1.58, "below_conduction_band_eV": 2.09}], "formation_energy_with_fermi_level_at_valence_band_top_eV": {"+1": 2.5, "0": 3.54, "-1": 5.12}, "formation_energy_with_fermi_level_in_mid_gap_eV": 3.28, "growth_for_these_energies": {"favours_the_defect": "most", "chemical_potentials_from_elements_at_0_K_eV": {"N": -1.03, "O": -2.23}, "in_equilibrium_with": ["elemental Bi", "N₂ gas at 1000 K and 1 bar", "solid CaO from the Materials Project"]}, "unpaired_electrons": {"+1": 0, "0": 1, "-1": 0}, "capture_of_a_carrier": {"charge_before": 0, "captures": "electron", "zero_phonon_line_eV": 2.09, "relaxation_energy_eV": 0.85, "mean_phonon_energy_meV": 41, "huang_rhys_factor": 20.5, "classical_barrier_to_nonradiative_capture_eV": 0.46, "emission_peak_if_radiative_eV": 1.24, "emission_width_at_300_K_eV": 0.54}}, "ground_state": {"method": "r²SCAN", "program": "our DFT code", "energy_above_hull_meV_per_atom": 0, "magnetic_order": "none"}, "notes_on_the_results": {"notes": ["Charges from +1 to −1 were calculated, in a supercell of 56 atoms whose images lie 10.2 Å apart. There, at one mean-value k-point, away from Γ, VASP relaxed nine defect structures with PBEsol, and then, with r²SCAN, the best at each charge that the defect held. A relaxation stops, often at its first step in the second functional, once it is predicted to gain under 4 meV more in the first or 8 meV in the second, and that gain is counted. One that runs out of steps may have up to 50 meV left. The size correction (after Kumagai and Oba) uses a static permittivity of 8 to 23 by axis. Of three sites it is on the one that is lowest at a charge of −1, by 0.18 and 0.97 eV in PBEsol. Its other charges were started only there, and on another site its levels may differ. Of the eight sites that O has, only three were calculated.", "Aligned by the mean electrostatic potential, HSE06's valence-band top lies 0.49 eV below r²SCAN's, and its conduction-band bottom 0.18 eV above r²SCAN's, whose gap is 2.99 eV with the supercell's settings. These values leave out spin–orbit coupling, which narrows the ground state's gap by 0.12 eV. Unless it is said below, a deep level stays put while those edges move, so its depth changes by that edge's shift.", "At a charge of −1, it has 2 Bi at 2.09 to 2.15 Å and 1 Ca at 2.47 Å, where O had 2 Bi at 2.07 to 2.24 Å and 1 Ca at 2.39 Å. At a charge of 0, with one unpaired electron and 63% of the atoms' spin on one N, it has 3 Bi at 2.18 to 2.64 Å and 1 Ca at 2.51 Å, where O had 2 Bi at 2.07 to 2.24 Å and 1 Ca at 2.39 Å, and lies 0.3 Å off the site. At a charge of +1, it has 3 Bi at 2.13 to 2.57 Å and 1 Ca at 2.72 Å, where O had 2 Bi at 2.07 to 2.24 Å and 1 Ca at 2.39 Å, and lies 0.8 Å off the site, and one O atom has moved 0.9 Å towards the defect's site.", "At a charge of 0 the defect can capture an electron from the conduction-band bottom, which frees 2.09 eV. The atoms then move, by 4.8 amu^½ Å in mass-weighted distance, and give 0.85 eV to phonons, so the emission peaks at 1.24 eV. Of that relaxation, 0.29 eV is the correction for the cell's size, mostly for the ions' polarisation beyond it. The motion and its forces are only those within the cell. By the forces that set off that motion, the phonons' mean energy is 41 meV, and so the Huang–Rhys factor is 21. That makes the band 0.44 eV wide at half its height in the cold, and 0.54 eV at 300 K. The two states' parabolas cross 0.46 eV up, which is the classical barrier to capture without light. Any error in HSE06's gap passes into these energies. Stiff modes rule the phonons' mean energy, so the Huang–Rhys factor is a lower bound. In our tests in GaN, this method's emission peaks were 0.15 to 0.9 eV too low.", "The remaining notes are on the crystal's structure and ground state.", "Learned potentials relaxed some other structures of this formula and put them higher, and DFT didn't calculate them, so one may still be lower.", "The ground state's band edges weren't searched for again with spin–orbit coupling, so its gap with that may be too wide.", "Without spin–orbit coupling, a wide gap in r²SCAN of an oxide of Bi is typically within about 10% of the measured edge of absorption."]}, "run_times": {"this_property": ["Our DFT code, r²SCAN single point (56 atoms, 12 k-points): 10 s on 16 vCPUs (AMD EPYC).", "Our DFT code, HSE06 single point with band energies (56 atoms, 9 k-points, bands at 1 k-point): 4.9 min on 32 vCPUs (AMD EPYC).", "Our DFT code, r²SCAN single point with band energies (56 atoms, 3×3×3 k-mesh, bands at 4 k-points): 23 s on 16 vCPUs (AMD EPYC).", "Our DFT code, r²SCAN DFPT Γ-point phonons, permittivity and Born charges with their ground state (56 atoms, 12 k-points, further k-points of its own for the field's response): 6.2 min on 16 vCPUs (AMD EPYC).", "pydefect, finite-size charge corrections, 16 runs: 2 to 3 s each on 4 vCPUs (AMD EPYC), summing to 41 s.", "Its runs, timed or not, include those on the perfect crystal, and any on an element, but not those behind its hull of competing phases."]}}